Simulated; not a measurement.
{"formula": "EuHf(SO4)3", "space_group": "R3c", "property": "relaxed structure and formation energy", "method": {"name": "r²SCAN", "program": "dft", "known_error": "On oxides and halides in our tests, it missed measured formation enthalpies by 0.07 eV per atom and volumes by 1% on average. Its competing phases and elements may have used any of our builds. Put on one zero, their energies agreed within 0.13 meV per atom in nine of ten, but about one magnetic run in fifty ended in another state."}, "notes": ["The values with spin–orbit coupling rest on a further run, with no atom moved and the spins started along c. All the others leave it out.", "The hull is built from a list of measured and predicted phases of these elements, in the same method. Most of those were relaxed by a learned potential and then loosely by DFT, which in a few left the potential's cell as it was.", "In our tests the cohesive energies of 22 transition metals missed by 0.4 eV per atom on average, and a compound carries its elements' errors in proportion.", "A label such as O1 counts that element's sites, in the structure's order.", "Our list of phases has no other structure of this formula, so none was compared.", "r²SCAN can make the volume of a compound of divalent Eu 5% too small.", "Going by its formulas, the lowest mixture of competing phases holds more trivalent Eu than the crystal does. r²SCAN binds that ion too weakly, and so puts the crystal too low against that mixture, by up to about 40 meV per atom.", "With spin–orbit coupling a gap in r²SCAN is usually too narrow, so it needn't be nearer the real one than the gap without.", "r²SCAN can choose the wrong magnetic order, or give one to a crystal that really has none."], "caution": "Some of these results are doubtful; see the notes after them.", "structure": {"cell": {"a": 9.086, "c": 23.346}, "sites": [["Eu", "6a", 0, 0, 0.0005], ["Hf", "6a", 0, 0, 0.2212], ["S", "18b", 0.0878, 0.3679, 0.2884], ["O", "18b", 0.0143, 0.2008, 0.573], ["O", "18b", 0.02, 0.2722, 0.9767], ["O", "18b", 0.0999, 0.2135, 0.2724], ["O", "18b", 0.2165, 0.4518, 0.3358]], "relaxed_in": "r²SCAN", "before_relaxation": {"source": "a guess, made by putting other elements into another crystal's structure, and relaxing or resizing it with learned potentials", "space_group": "R3c", "cell": {"a": 9.164, "c": 22.974}, "sites": [["Eu", "6a", 0, 0, 0], ["Hf", "6a", 0, 0, 0.2233], ["S", "18b", 0.0858, 0.3699, 0.2884], ["O", "18b", 0.0016, 0.1913, 0.5713], ["O", "18b", 0.0033, 0.2557, 0.9732], ["O", "18b", 0.0853, 0.2091, 0.2755], ["O", "18b", 0.2084, 0.4518, 0.3376]]}}, "values": {"formation_energy_eV_per_atom": -2.148, "energy_above_hull_meV_per_atom": 18, "cohesive_energy_eV_per_atom": 5.18, "band_gap_eV": 0.44, "gap_is_direct": false, "least_direct_gap_eV": 0.45, "density_g_per_cm3": 3.69, "volume_Å3_per_atom": 16.36, "magnetic_order": "ferromagnetic", "kind_of_order_is_decided_in_this_method": false, "net_moment_μB_per_formula_unit": 7.0, "formation_energy_with_spin_orbit_eV_per_atom": -2.146, "band_gap_with_spin_orbit_eV": 0.15, "dimensions_of_bonding": 3, "is_polar": true, "nearest_neighbours_Å": {"S–O": 1.44, "Hf–O": 2.06, "Eu–O": 2.44}, "neighbours": {"Eu": "6 O (3 at 2.44 and 3 at 2.45 Å)", "Hf": "6 O (3 at 2.06 and 3 at 2.08 Å) [HfO₆ octahedron]", "S": "4 O (1 at 1.44, 1 at 1.45 and 2 at 1.51 Å)", "O1 and O2": "1 S at 1.44 to 1.45 Å and 1 Eu at 2.44 to 2.45 Å", "O3 and O4": "1 S at 1.51 Å and 1 Hf at 2.06 to 2.08 Å (S–O–Hf 143 to 145°)"}, "lowest_mixture_of_other_formulas": [{"formula": "Eu2(SO4)3", "space_group": "C2/c", "share_of_atoms": 0.5, "formation_energy_eV_per_atom": -2.111, "structure_is_by_analogy": true}, {"formula": "Hf(SO4)2", "space_group": "Pnma", "share_of_atoms": 0.431, "formation_energy_eV_per_atom": -2.056, "structure_is_by_analogy": true}, {"formula": "HfO2", "space_group": "P2_1/c", "share_of_atoms": 0.059, "formation_energy_eV_per_atom": -3.802, "structure_is_from": "the Materials Project"}, {"formula": "S", "share_of_atoms": 0.01}], "energy_above_that_mixture_meV_per_atom": 18}, "notes_on_the_results": {"notes": ["DFT reaches this structure both by itself and after a learned potential has taken the relaxation's first steps. No distortion of lower symmetry was looked for, except any that an order of spins or orbitals brings, so the crystal may be unstable against one.", "The lowest orders that were compared lie within 1 meV per magnetic atom of each other, so in this method the crystal would order only below about 10 K, if at all, unless other pairs of spins couple more strongly.", "Through its 6 O, Eu shares corners with 6 S. Through its 6 O, Hf shares corners with 6 S. Through its 4 O, S shares corners with 2 Eu and 2 Hf.", "The formation energy is relative to distorted bcc Eu (antiferromagnetic in r²SCAN), hcp Hf, orthorhombic S₈ and O₂ molecules.", "The relaxed crystal is itself among the listed phases, one built by analogy with a form of CaHfS₃O₁₂.", "The magnetic order is undecided, since the lowest states are too close to rank with confidence.", "The band gap is indirect, from Γ to the zone-boundary point k = (0, 0.5, 1). Both edges of the gap belong to the majority spin. The least direct gap within one spin lies at Γ. r²SCAN puts europium's filled 4f states too high, so the real gap may be much wider than r²SCAN's. Here k is in the reciprocal axes of the conventional cell.", "Its band edges weren't searched for again with spin–orbit coupling, so its gap with that may be too wide."]}, "run_times": {"relaxation_and_ground_state": ["The learned potential PET-OMat, first guess at the structure, which DFT may not use (34 atoms): 11 s on 4 vCPUs (Intel Xeon).", "r²SCAN single point, 2 runs (34 atoms, 16 k-points, spin-polarised): 64 to 65 s each on 4 vCPUs (Intel Xeon).", "r²SCAN single point, 10 runs (spin-polarised): from 8 s (34 atoms, 32 k-points, light settings) to 3.2 min (68 atoms, 32 k-points) on 16 vCPUs, summing to 9.0 min.", "r²SCAN relaxation, 2 runs (34 atoms, spin-polarised): 30 s (50 k-points, 8 steps) and 55 s (16 k-points, 7 steps) on 16 vCPUs.", "r²SCAN single point with band energies, 3 runs (34 atoms, spin-polarised): from 19 s (4×4×4 k-mesh, bands at 8 k-points) to 42 s (3×3×3 k-mesh, bands at 8 k-points) on 16 vCPUs, summing to 92 s.", "r²SCAN+SOC single point with band energies (34 atoms, 3×3×3 k-mesh, bands at 8 k-points): 62 s on 16 vCPUs (Intel Xeon).", "Together these used 3.6 vCPU-hours."]}}